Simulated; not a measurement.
{"formula": "RhCu2Al7", "space_group": "P4/mnc", "property": "Bader charges", "method": {"name": "r²SCAN, with Bader's analysis of the density", "program": "our DFT code", "known_error": "In our tests on over 100 crystals, our DFT code's and VASP's mean charges of an element differed by 0.01 e in the median, and by about 0.3 e at most, in perchlorates, where our DFT code's match a calculation with all the electrons."}, "notes": ["Sites are numbered by element in the order of the structure's list, and are given only where an element's atoms differ by 0.05 e or more.", "A Bader charge is not an oxidation state: in a salt it's usually smaller, and in an alloy it also counts how the atoms share the space.", "Our own script averages the atoms' charges, and gives any maximum of the density on a bond between two like atoms of a non-metal or metalloid to those atoms.", "Electrons between the atoms, as in an electride, count as an atom's unless the density has a maximum there."], "structure": {"cell": {"a": 6.373, "c": 14.751}, "sites": [["Rh", "4e", 0, 0, 0.2024], ["Cu", "8h", 0.2317, 0.4055, 0], ["Al", "4e", 0, 0, 0.3726], ["Al", "8g", 0.351, 0.851, 0.25], ["Al", "16i", 0.0864, 0.699, 0.0973]], "relaxed_in": "r²SCAN", "starting_structure": "a calculated one from the Materials Project"}, "values": {"mean_charges_e": {"Rh": -5.11, "Cu": -1.86, "Al": 1.26}, "charges_of_unlike_sites_e": {"Al1": 1.26, "Al2": 1.14, "Al3": 1.32}, "mean_basin_volumes_Å3": {"Rh": 37.5, "Cu": 20.3, "Al": 10.2}}, "ground_state": {"method": "r²SCAN", "program": "our DFT code", "energy_above_hull_meV_per_atom": 9, "magnetic_order": "none"}, "run_times": {"this_property": ["Our DFT code, r²SCAN single point with Bader charges (40 atoms, 144 k-points): 71 s on 16 vCPUs (Intel Xeon)."]}}